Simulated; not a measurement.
{"formula": "FeCO3", "space_group": "R-3c", "property": "the electronic and static permittivities, Born charges and optical vibrations at Γ", "method": {"name": "the dielectric response, starting from the crystal as relaxed in HSE06", "program": "our DFT code", "run_in": "HSE06", "as_run": ["Our DFT code calculated the response to a field and the vibrations at Γ by perturbation theory in HSE06, for the relaxed crystal, in its magnetic order and averaged over that order's domains. The force constants come from a coarser k-mesh than usual, on which soft polar vibrations come out too soft."], "by_quantity": ["birefringence: HSE06, of the electrons alone, at long wavelengths; in size", "refractive index: HSE06, of the electrons alone, at long wavelengths"], "in_general": "Perturbation theory gives the electronic permittivity and, except in most magnets, the Born charges. Where it can't take the ground state's functional, another stands in. Harmonic vibrations give the ions' part. Against measurements, r²SCAN's electronic permittivity was typically 5% off (HSE06's 2%), at worst 31% high or 66% low, and the top frequency 3%. Across 120 crystals, r²SCAN's static permittivity was typically 4% off below 20, and 21% above. Our DFT code gives the electrons' response and force constants. A repeat uses VASP. Our own scripts take slopes where runs give only forces or Berry phases, impose symmetry and sum rules, find the modes, and apply Gonze and Lee's formulas."}, "caution": "Some of these results are doubtful; see the notes after them.", "structure": {"cell": {"a": 4.691, "c": 15.465}, "sites": [["Fe", "6b", 0, 0, 0], ["C", "6a", 0, 0, 0.25], ["O", "18e", 0.2728, 0, 0.25]], "relaxed_in": "HSE06", "starting_structure": "a measured one from the Crystallography Open Database"}, "values": {"electronic_permittivity": 3.17, "static_permittivity": 7.9, "refractive_index": 1.781, "birefringence": 0.218, "lowest_optical_vibration_at_Γ_in_cm⁻¹": 177, "highest_vibration_at_Γ_without_the_longitudinal_shift_in_cm⁻¹": 1445, "highest_vibration_at_Γ_with_the_longitudinal_shift_in_cm⁻¹": 1611}, "notes_on_the_results": {"notes": ["Our DFT code calculated the response to a field and the vibrations at Γ by perturbation theory in HSE06, for the relaxed crystal, in its magnetic order and averaged over that order's domains. The force constants come from a coarser k-mesh than usual, on which soft polar vibrations come out too soft.", "Electronic permittivity ε∞, with the ions held: 3.43 in the plane of a and b and 2.67 along c, with a mean of 3.17. Well below the gap and above the vibrations, the mean gives a refractive index of 1.781, and the birefringence is 0.218, with the lower index for a field along c.", "Born charges in e, as means over directions: Fe +2.45, C +2.46 (principal values +0.43, +3.47 and +3.47), O −1.64 (principal values −2.70, −1.43 and −0.78).", "Static permittivity, with the ions free and the cell held: 8.50 in the plane of a and b and 6.61 along c, with a mean of 7.87. Of the 4.69 that the ions add to the mean, 1.45 comes from the vibration at 294 cm⁻¹ (kinetic energy 65% O and 29% Fe), 1.18 from that at 207 cm⁻¹ (50% O and 48% Fe) and 1.02 from that at 187 cm⁻¹ (56% O and 38% Fe). The lowest vibration that adds 0.1 or more is at 186 cm⁻¹ (74% Fe and 25% O), and adds 0.20. The polar vibrations' mean frequency, weighted by what each adds and taken over inverse squares, is 240 cm⁻¹.", "Optical vibrations at Γ, without the longitudinal shift, run from 177 to 1445 cm⁻¹, and number 27. The lowest one's kinetic energy is 83% O and 17% C, and the highest one's 74% C and 26% O. With the field that a long polar wave brings, the highest frequency in any direction is 1611 cm⁻¹."]}, "run_times": {"this_calculation": ["Our DFT code, HSE06 DFPT Γ-point phonons with their ground state (20 atoms, 18 k-points, spin-polarised): 90 min on 16 vCPUs (Intel Xeon).", "Our DFT code, HSE06 single point (20 atoms, 40 k-points, spin-polarised): 13 min on 16 vCPUs (AMD EPYC).", "Our DFT code, HSE06 DFPT permittivity and Born charges with their ground state (20 atoms, 40 k-points, spin-polarised): 24 min on 32 vCPUs (Intel Xeon).", "Together these used 40 vCPU-hours."]}}